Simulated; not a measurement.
{"formula": "Tl4La3CeS8", "space_group": "R-3m", "property": "magnetic ground state among collinear orders", "method": {"name": "r²SCAN+rVV10", "program": "dft", "known_error": "On compounds of Ce, Yb and the actinides in our tests, it told rightly whether a magnet has a net moment or is an antiferromagnet in 29 of 41, and gave moments to 30 of 43 that have no magnetic order. Its competing phases and elements may have used any of our builds. Put on one zero, their energies agreed within 0.13 meV per atom in nine of ten, but about one magnetic run in fifty ended in another state."}, "notes": ["The moments are spins alone, and a site's is that within a sphere whose radius is about 0.4 of its atom's shortest bond.", "The values with spin–orbit coupling rest on a further run, with no atom moved and the spins started along c. All the others leave it out. A small change in Ce's spin doesn't show that the coupling matters little.", "r²SCAN leaves the 4f electron of trivalent Ce at the Fermi level, which can make an insulator a metal. A partly filled 4f shell has several states in r²SCAN, and a calculation can end in one that is up to 0.1 eV per atom above the lowest.", "The moment on Ce is the spin alone, without the orbital moment, which opposes the spin and is usually larger."], "caution": "Some of these results are doubtful; see the notes after them.", "values": {"magnetic_order": "ferromagnetic", "kind_of_order_is_decided_in_this_method": false, "net_moment_μB_per_formula_unit": 1.0, "magnetisation_T": 0.025, "site_moments_μB": {"Ce": 0.99}, "with_spin_orbit": {"sizes_of_spin_moments_μB": {"Ce": 0.98}, "net_spin_moment_μB_per_formula_unit": 0.99}, "without_it_on_the_same_k_points": {"sizes_of_spin_moments_μB": {"Ce": 0.99}, "net_spin_moment_μB_per_formula_unit": 1.0}, "list_of_orders": [{"order": "spins opposed in none of the Ce–Ce pairs at 8.48 Å and all at 8.84 Å", "energy_meV_per_magnetic_atom": -0.1}, {"order": "spins opposed in 2/3 of the Ce–Ce pairs at 8.48 Å and 2/3 at 8.84 Å", "energy_meV_per_magnetic_atom": -0.1}, {"order": "parallel spins", "energy_meV_per_magnetic_atom": 0}, {"order": "no moments", "energy_meV_per_magnetic_atom": 669}]}, "structure": {"cell": {"a": 8.481, "c": 22.089}, "sites": [["Tl", "3a", 0, 0, 0], ["Tl", "9e", 0.5, 0, 0], ["La", "9d", 0.5, 0, 0.5], ["Ce", "3b", 0, 0, 0.5], ["S", "6c", 0, 0, 0.2362], ["S", "18h", 0.1653, 0.8347, 0.5692]], "relaxed_in": "r²SCAN+rVV10", "starting_structure": "a calculated one from the Alexandria database"}, "ground_state": {"method": "r²SCAN+rVV10", "program": "dft", "energy_above_hull_meV_per_atom": 7}, "notes_on_the_results": {"notes": ["By their coarse meshes of k-points, the list's energies can be several meV off.", "The magnetic order is undecided, since the lowest states are too close to rank with confidence. One of them has opposed spins and no net moment, and the values are for another. The spins lie 8.5 Å or more apart and hardly couple, so they would be paramagnetic at all but the lowest temperatures.", "No state is clearly lower than this one, of those found from five collinear starts. The list's distances and energies, per Ce, are from rougher runs with fewer k-points, on the structure relaxed from parallel spins. With the full k-points, and relaxed only where that promised a gain, the best other state lies 0.1 meV per Ce lower. That is so slight that parallel spins are shown by convention. In the list, the state at +669 is a metal.", "Beside the open 4f shell of trivalent Ce, the gap in r²SCAN+rVV10 usually opens at the 4f levels, and one of this size was typically a third of HSE06's in our tests."]}}